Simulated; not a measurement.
{"formula": "MgZnTi2O6", "space_group": "R3", "property": "spin–orbit splittings at the band edges", "method": {"name": "r²SCAN with spin–orbit coupling", "program": "dft", "known_error": "In our tests on 11 semiconductors with no atom heavier than tellurium, r²SCAN's split-off energies were typically 5% under the measured ones (in Carrier and Wei, arXiv:cond-mat/0403409), while its gaps are usually too narrow, and its spin splittings have had only one test against measurement (Sakano et al., arXiv:1205.3005)."}, "notes": ["The bands, and so the gap, were made self-consistent with spin–orbit coupling, with no atom moved.", "Coordinates of k are in the reciprocal axes of the conventional cell.", "The remaining notes are on the crystal's structure and ground state.", "In a wide-gap oxide of Ti, V, Nb, Ta, Mo or W, the gap in r²SCAN is typically 0 to 15% below the measured edge of absorption, by our tests."], "structure": {"cell": {"a": 5.06, "c": 13.89}, "sites": [["Mg", "3a", 0, 0, 0], ["Zn", "3a", 0, 0, 0.2847], ["Ti", "3a", 0, 0, 0.4995], ["Ti", "3a", 0, 0, 0.7895], ["O", "9b", 0.0167, 0.6482, 0.0669], ["O", "9b", 0.0399, 0.3506, 0.5592]], "relaxed_in": "r²SCAN", "starting_structure": "a calculated one from the Materials Project"}, "values": {"r²SCAN_gap_without_the_coupling_eV": 3.69, "r²SCAN_gap_with_the_coupling_eV": 3.68, "valence_top_at": "near k = (0, 0, 0.5)", "conduction_bottom_at": "near k = (0.49, −0.39, 0.54)", "valence_spin_splitting_meV": 7, "conduction_spin_splitting_meV": 4}, "ground_state": {"method": "r²SCAN", "program": "dft", "energy_above_hull_meV_per_atom": 4, "magnetic_order": "none"}, "notes_on_the_results": {"notes": ["Without the coupling, neither edge is a threefold level that lies clear of the other bands, so no split-off energy is given.", "Spins at the valence edge: the band's two branches lie 6.7 meV apart. The edge is a valley away from the k-points at which time reversal makes them meet, so it has no linear coefficient.", "Spins at the conduction edge: the band's two branches lie 4.2 meV apart. The edge is a valley away from the k-points at which time reversal makes them meet, so it has no linear coefficient."]}, "run_times": {"this_property": ["r²SCAN+SOC single point with band energies (10 atoms, 98 k-points, with a search for the band edges over many further k-points): 14 s on 16 vCPUs (AMD EPYC)."]}}